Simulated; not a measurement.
{"material": "amorphous SiO₂/largely crystalline HfO₂ with an oxide layer of 75% Mg and 25% Ga", "family": "dipole layers between amorphous silica and largely crystalline hafnia", "design": {"dopant": "Ga", "codopant": "Mg", "share": 75}, "added_cations_1e14_per_cm2": {"Ga": 1.81, "Mg": 5.44}, "method": "Learned potentials made this structure. NEP89 quenched the two films, and PET-MAD relaxed them, and then, with every mass set to 25 u, melted the middle of the stack at 5000 K, held it at 3200 K for 4.5 ps, cooled it to 1400 K in 9 ps and then to 100 K, and relaxed it. r²SCAN at 500 eV (PAW, Γ point, dipole correction) then relaxed it for up to 12 steps, towards 0.12 eV/Å. Atoms tagged 0 stayed where the potentials put them, and those tagged 2 moved as one body. The undoped stacks' and crystalline oxides' values were calculated beforehand in the DFT code, with the same PAW files. A threshold shift is the vacuum step of a blank, which is the same stack with a layer of HfO₂, less this stack's.", "check_against_measurements": "This method missed its check: for six elements, differences between mean shifts were 0.32 V off, where 0.25 was allowed and predicting no change gives 0.44. That supports a large change's direction, and not its size. The other quantities are unchecked. No measured shift was compared for Ga.", "limits": "There is no silicon channel, gate metal or fixed charge, and the layer was put at the interface by hand. The potentials have no explicit long-range electrostatics. PET-MAD's energies favour large dipoles more than r²SCAN's do, so it probably exaggerates differences between layers. The slab's free faces can set its gap. The melt's height is fixed by an assumed volume for each oxide, which the added thickness mostly repeats.", "note": "This is one small glass. Its step scatters from glass to glass by 0.6 to 1.2 V, depending on the layer, so only the mean of many is a prediction. A state's shares are as the DFT code divides it among the atoms, and another division would give other shares.", "zero_of_the_shifts": "The blank only adds HfO₂ to HfO₂, which should shift nothing, yet its vacuum step lies 0.26 ± 0.05 V from that of the stack with no layer, for an unknown cause. So the zero of these shifts is unsure by about that much, and those from the blank were mostly more negative than the measured ones. This layer's mean shift is negative from the blank and positive from the stack with no layer, so the calculation doesn't show which way it moves a threshold.", "threshold_shift_of_all_cells_V": {"mean": -0.257, "standard_error": 0.077, "cells": 128, "mean_from_the_stack_with_no_layer": 0.007}, "r2SCAN": {"vacuum_step_hafnia_less_silica_eV": -1.214, "slab_gap_eV": 3.691, "highest_filled_state_shares": {"O": 0.95, "Si": 0.03, "Hf": 0.0, "Mg": 0.02, "Ga": 0.0}, "lowest_empty_state_shares": {"O": 0.54, "Si": 0.02, "Hf": 0.12, "Mg": 0.04, "Ga": 0.29}, "threshold_shift_V": -0.015, "largest_force_left_eV_per_angstrom": 0.549, "dopants": {"Ga": {"effective_coordination_number": 4.26, "oxygen_bond_angstrom": 1.876, "share_of_its_oxygens_on_Si": 0.12, "share_of_its_oxygens_on_Hf": 0.88}, "Mg": {"effective_coordination_number": 3.77, "oxygen_bond_angstrom": 1.999, "share_of_its_oxygens_on_Si": 0.52, "share_of_its_oxygens_on_Hf": 0.52}}, "Si_O_Si_bridges": 44, "oxygens_on_one_Si": 8, "O_O_bonds": 0}, "structure_from_the_learned_potentials": {"cell_angstrom": [10.5, 10.5, 28.0], "elements": "O Si O O Si Si O O O O O Si O Si O Si O O Si O O O O Si Si O Si O Si O Si O O O Si Si O O Si O O O Si O Si O Si Si Si O O O Si Si O O O Si O O O O O O O Si O O O O O O O O O Hf Hf O O O O O O O O Hf O O O O O O O Hf O O O O O O Hf Hf O O O O Hf O Hf Hf O O O Hf Hf O O O O Hf O O O Hf O Hf O O O Hf Hf Hf O Hf O Hf O Hf Hf Hf Hf O O Hf O O Mg Mg O O Ga O O O O Mg Ga Mg Mg O Mg", "tags": "10000011001001100010110110111100101010111001000100110000111000100000101021221112222212211222121221111221111112211112122111212222222222111122111111111111111111111", "positions_angstrom": [[8.52, 9.304, 9.504], [5.124, 1.172, 6.126], [5.323, 3.706, 8.464], [8.865, 1.651, 5.829], [7.66, 2.62, 6.348], [10.136, 1.412, 6.799], [7.598, 1.592, 12.508], [3.526, 0.352, 10.423], [8.237, 4.099, 6.096], [4.528, 6.225, 8.47], [10.195, 8.682, 11.974], [8.641, 9.618, 7.956], [7.549, 8.554, 5.105], [3.103, 0.804, 11.928], [2.957, 2.413, 11.92], [0.167, 6.698, 8.49], [8.772, 8.165, 7.254], [3.753, 8.69, 8.931], [2.783, 9.92, 9.313], [9.89, 0.076, 7.678], [9.348, 3.977, 10.437], [4.028, 0.044, 13.019], [0.75, 8.021, 7.694], [9.603, 7.273, 11.423], [1.227, 9.187, 11.733], [2.434, 0.303, 7.99], [7.366, 8.677, 10.427], [7.991, 7.536, 11.37], [2.257, 3.57, 10.898], [3.243, 4.063, 9.709], [5.025, 7.752, 8.515], [9.002, 6.321, 5.286], [6.317, 1.787, 10.169], [10.246, 2.674, 7.828], [7.838, 0.884, 13.988], [6.013, 2.256, 8.661], [1.512, 0.28, 12.301], [3.163, 4.462, 7.067], [10.004, 2.704, 9.599], [1.943, 4.817, 11.783], [6.941, 10.029, 11.249], [3.552, 1.296, 5.746], [1.809, 5.321, 6.765], [2.168, 8.226, 12.548], [9.44, 5.14, 6.314], [1.423, 5.681, 8.318], [2.34, 0.419, 6.38], [9.286, 4.333, 12.09], [8.935, 7.883, 5.646], [7.305, 10.165, 7.232], [1.488, 9.346, 10.121], [10.373, 3.495, 12.959], [4.047, 4.688, 8.459], [1.264, 8.144, 6.145], [5.156, 1.198, 7.764], [0.493, 4.634, 6.044], [6.156, 8.006, 9.636], [7.561, 1.124, 10.976], [8.982, 1.456, 10.184], [9.471, 5.82, 7.792], [0.996, 1.225, 5.975], [10.416, 8.448, 5.241], [9.889, 5.938, 12.288], [2.024, 6.709, 5.898], [6.22, 2.295, 5.636], [6.49, 9.203, 6.184], [7.465, 2.416, 7.952], [5.609, 8.139, 7.039], [10.232, 7.043, 9.966], [2.268, 9.375, 5.858], [1.032, 2.664, 10.173], [5.518, 10.246, 5.449], [4.415, 5.104, 22.845], [2.723, 6.4, 17.754], [6.899, 10.353, 21.078], [8.374, 3.354, 22.465], [9.4, 6.884, 18.816], [0.819, 10.315, 17.465], [8.82, 0.33, 16.796], [1.649, 3.35, 21.079], [4.417, 8.602, 22.842], [6.896, 3.355, 21.082], [9.622, 3.362, 20.877], [4.417, 1.603, 22.842], [8.102, 3.602, 17.059], [5.784, 5.104, 21.372], [4.374, 10.356, 20.885], [9.462, 0.68, 14.039], [0.187, 5.112, 19.275], [1.649, 6.85, 21.081], [1.975, 1.598, 22.892], [9.669, 1.606, 22.831], [4.836, 7.866, 13.951], [0.536, 5.101, 21.364], [3.267, 1.285, 18.223], [7.229, 8.605, 22.893], [1.974, 5.098, 22.894], [0.367, 1.734, 19.138], [6.017, 10.401, 17.291], [5.568, 1.612, 19.305], [1.487, 1.858, 17.367], [0.539, 8.6, 21.362], [4.371, 6.856, 20.887], [5.244, 5.111, 19.018], [8.106, 5.269, 18.937], [2.92, 8.23, 15.796], [7.185, 1.644, 17.154], [3.199, 8.85, 18.552], [4.376, 6.606, 15.355], [0.539, 1.6, 21.361], [7.23, 1.603, 22.892], [5.452, 7.043, 17.133], [8.412, 8.711, 18.648], [9.598, 10.37, 18.719], [4.32, 3.152, 18.677], [1.975, 8.602, 22.893], [5.641, 8.565, 19.266], [6.898, 6.853, 21.083], [1.652, 10.351, 21.076], [1.495, 5.118, 16.678], [7.291, 2.033, 15.039], [8.325, 1.656, 18.843], [9.668, 5.106, 22.838], [9.416, 3.532, 18.715], [9.669, 8.602, 22.833], [8.375, 6.852, 22.466], [4.369, 3.359, 20.887], [9.622, 6.855, 20.877], [7.227, 5.103, 22.895], [3.12, 3.35, 22.471], [8.376, 10.352, 22.463], [5.786, 1.603, 21.371], [9.625, 10.354, 20.877], [3.122, 10.35, 22.468], [0.361, 8.536, 19.244], [6.738, 5.089, 17.323], [0.035, 8.659, 15.591], [4.274, 7.047, 18.799], [3.121, 6.85, 22.471], [5.787, 8.604, 21.37], [4.619, 10.352, 18.746], [5.669, 3.195, 17.256], [0.25, 3.485, 17.128], [1.624, 8.401, 17.318], [7.835, 4.371, 12.712], [5.969, 5.206, 15.378], [7.015, 3.892, 14.322], [0.508, 1.77, 13.506], [0.142, 5.618, 15.084], [2.727, 3.617, 17.518], [10.221, 10.48, 15.605], [8.153, 6.803, 16.771], [1.122, 1.305, 15.412], [2.777, 5.376, 15.109], [0.295, 6.783, 17.31], [3.144, 8.95, 13.986], [9.676, 7.015, 15.716], [5.711, 9.449, 13.11], [6.879, 8.536, 17.444], [7.096, 10.01, 14.216], [1.119, 5.246, 13.411]]}, "structure_after_r2SCAN": {"cell_angstrom": [10.5, 10.5, 28.0], "elements": "O Si O O Si Si O O O O O Si O Si O Si O O Si O O O O Si Si O Si O Si O Si O O O Si Si O O Si O O O Si O Si O Si Si Si O O O Si Si O O O Si O O O O O O O Si O O O O O O O O O Hf Hf O O O O O O O O Hf O O O O O O O Hf O O O O O O Hf Hf O O O O Hf O Hf Hf O O O Hf Hf O O O O Hf O O O Hf O Hf O O O Hf Hf Hf O Hf O Hf O Hf Hf Hf Hf O O Hf O O Mg Mg O O Ga O O O O Mg Ga Mg Mg O Mg", "tags": "10000011001001100010110110111100101010111001000100110000111000100000101021221112222212211222121221111221111112211112122111212222222222111122111111111111111111111", "positions_angstrom": [[8.488, 9.362, 9.508], [5.124, 1.172, 6.126], [5.323, 3.706, 8.464], [8.865, 1.651, 5.829], [7.66, 2.62, 6.348], [10.136, 1.412, 6.799], [7.661, 1.636, 12.527], [3.567, 0.468, 10.337], [8.237, 4.099, 6.096], [4.528, 6.225, 8.47], [10.249, 8.784, 11.971], [8.641, 9.618, 7.956], [7.549, 8.554, 5.105], [3.234, 0.892, 11.867], [2.818, 2.47, 11.95], [0.167, 6.698, 8.49], [8.772, 8.165, 7.254], [3.753, 8.69, 8.931], [2.826, 9.951, 9.299], [9.89, 0.076, 7.678], [9.454, 4.153, 10.233], [4.31, 0.286, 12.878], [0.75, 8.021, 7.694], [9.576, 7.431, 11.367], [1.309, 9.177, 11.723], [2.434, 0.303, 7.99], [7.323, 8.764, 10.441], [7.979, 7.651, 11.389], [2.222, 3.627, 10.836], [3.265, 3.984, 9.666], [5.025, 7.752, 8.515], [9.002, 6.321, 5.286], [6.338, 1.834, 10.181], [10.246, 2.674, 7.828], [8.267, 1.206, 14.011], [6.013, 2.256, 8.661], [1.794, 0.148, 12.356], [3.163, 4.462, 7.067], [10.028, 2.781, 9.543], [2.008, 4.966, 11.604], [7.009, 10.134, 11.279], [3.552, 1.296, 5.746], [1.809, 5.321, 6.765], [2.184, 8.05, 12.462], [9.44, 5.14, 6.314], [1.423, 5.681, 8.318], [2.34, 0.419, 6.38], [9.375, 4.507, 11.892], [8.935, 7.883, 5.646], [7.305, 10.165, 7.232], [1.554, 9.368, 10.126], [10.393, 3.658, 12.743], [4.047, 4.688, 8.459], [1.264, 8.144, 6.145], [5.156, 1.198, 7.764], [0.493, 4.634, 6.044], [6.133, 8.079, 9.642], [7.619, 1.231, 10.981], [9.009, 1.574, 10.176], [9.471, 5.82, 7.792], [0.996, 1.225, 5.975], [10.416, 8.448, 5.241], [9.973, 6.112, 12.194], [2.024, 6.709, 5.898], [6.22, 2.295, 5.636], [6.49, 9.203, 6.184], [7.465, 2.416, 7.952], [5.609, 8.139, 7.039], [10.194, 7.175, 9.913], [2.268, 9.375, 5.858], [1.042, 2.68, 10.142], [5.518, 10.246, 5.449], [5.204, 5.85, 22.522], [3.434, 7.129, 17.598], [7.688, 11.099, 20.754], [9.163, 4.1, 22.141], [10.132, 7.637, 18.511], [1.52, 10.993, 17.165], [9.437, 0.933, 16.559], [2.438, 4.096, 20.755], [5.206, 9.348, 22.518], [7.685, 4.1, 20.758], [10.41, 4.108, 20.554], [5.206, 2.349, 22.519], [8.82, 4.272, 16.805], [6.573, 5.85, 21.049], [5.163, 11.101, 20.562], [9.874, 1.016, 13.824], [0.986, 5.823, 18.937], [2.438, 7.596, 20.758], [2.764, 2.344, 22.569], [10.458, 2.351, 22.507], [5.282, 8.235, 13.483], [1.325, 5.847, 21.04], [4.031, 2.01, 17.906], [8.018, 9.35, 22.57], [2.763, 5.844, 22.57], [1.167, 2.446, 18.824], [6.718, 11.123, 16.989], [6.396, 2.36, 18.934], [2.223, 2.538, 17.067], [1.328, 9.345, 21.038], [5.16, 7.602, 20.563], [6.048, 5.856, 18.686], [8.899, 6.015, 18.601], [3.597, 8.77, 15.496], [7.832, 2.374, 17.058], [3.973, 9.589, 18.176], [5.137, 7.173, 15.091], [1.328, 2.346, 21.037], [8.019, 2.348, 22.568], [6.233, 7.803, 16.782], [9.131, 9.402, 18.253], [10.325, 11.054, 18.43], [5.065, 3.889, 18.363], [2.764, 9.347, 22.569], [6.375, 9.318, 18.997], [7.687, 7.599, 20.759], [2.441, 11.097, 20.752], [2.251, 5.807, 16.481], [7.824, 2.499, 14.924], [9.138, 2.362, 18.608], [10.456, 5.852, 22.514], [10.202, 4.251, 18.401], [10.458, 9.348, 22.51], [9.164, 7.598, 22.142], [5.158, 4.105, 20.564], [10.411, 7.6, 20.553], [8.016, 5.849, 22.572], [3.909, 4.095, 22.148], [9.164, 11.098, 22.139], [6.575, 2.349, 21.047], [10.414, 11.1, 20.553], [3.91, 11.095, 22.145], [1.104, 9.256, 18.939], [7.526, 5.836, 17.006], [0.802, 9.31, 15.24], [5.09, 7.797, 18.47], [3.91, 7.595, 22.148], [6.576, 9.35, 21.047], [5.369, 11.055, 18.435], [6.365, 3.944, 16.908], [0.988, 4.161, 16.804], [2.377, 9.077, 17.039], [7.875, 4.534, 12.375], [6.737, 5.861, 15.089], [7.37, 4.28, 14.155], [0.92, 2.235, 13.292], [0.962, 6.278, 14.785], [3.421, 4.312, 17.333], [10.86, 11.089, 15.384], [8.889, 7.515, 16.341], [1.656, 1.956, 15.115], [3.647, 5.911, 15.045], [1.013, 7.492, 17.009], [3.436, 9.059, 13.606], [10.464, 7.66, 15.392], [6.124, 9.948, 13.142], [7.786, 9.414, 16.629], [7.493, 10.355, 14.483], [1.44, 6.104, 12.935]]}, "run_times": ["melt and quench of 2 cells with the learned potential PET-MAD, 64 runs (161 atoms): 2,047 to 5,762 s each on 4 vCPUs (AMD EPYC, Intel Xeon).", "r²SCAN relaxation, 128 runs (161 atoms): 95 to 1,109 s each on 16 vCPUs (AMD EPYC, Intel Xeon).", "HSE06 single point, 4 runs (161 atoms): 437 to 727 s each on 16 vCPUs (AMD EPYC, Intel Xeon)."]}